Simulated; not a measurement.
{"formula": "Sr3MnSn2O9", "space_group": "P-3m1", "property": "infrared spectrum", "method": {"name": "r²SCAN+U (U = 1.7 eV on Mn), from the harmonic vibrations at Γ and the Born charges, with those charges from Berry phases, and with the electronic permittivity in HSE06", "program": "dft", "known_error": "In our tests of r²SCAN on 200 measured infrared and Raman lines of 41 crystals, half of the frequencies were within 1.6% and nine in ten within 7%, soft ones worst, but no intensity was compared with a measurement; none of those tests was on a magnet."}, "notes": ["In our tests HSE06's electronic permittivity was 5% below the measured one in MnO, and 7 to 25% below PBEsol+U's in four oxides.", "By symmetry, the optical modes are 4A1g + 5Eg, seen in Raman spectra alone; 7A2u + 9Eu, seen in infrared spectra alone; and 2A1u + A2g, seen in neither.", "Only a few kinds of bond are examined in naming a mode's motion, so it may also stretch others.", "The magnetic order has less symmetry than the atoms, and the modes are averaged over its domains, so any splitting that it causes is left out.", "The lines are at their harmonic, transverse frequencies, and a negative one is imaginary. Stability away from Γ wasn't calculated. Intensities are areas, averaged over directions and for a mole of the formula as it's written. A relative one has the largest as 100, and is null where symmetry forbids the line. Brackets give the direction of the field that is absorbed. Only the main shares of the kinetic energy are given.", "The values leave out spin–orbit coupling.", "The remaining notes are on the crystal's structure and ground state.", "In our tests on oxides, the gap in r²SCAN with a U missed measured ones by 0.5 eV on average, and was about as often too wide as too narrow.", "r²SCAN+U can choose the wrong magnetic order, or give one to a crystal that really has none."], "caution": "Some of these results are doubtful; see the notes after them.", "values": {"infrared_active_lines": 16, "strongest_line_cm-1": null, "as_calculated_for_the_unstable_structure": {"strongest_line_cm-1": 692, "its_intensity_km_per_mol": 3046, "total_intensity_km_per_mol": 15001, "highest_polar_longitudinal_frequency_cm-1": 849, "lines": [{"frequency_cm-1": -57, "symmetry": "A2g", "relative_intensity": null, "raman_active": false, "kinetic_energy": "O 100%"}, {"frequency_cm-1": -14, "symmetry": "A1u", "relative_intensity": null, "raman_active": false, "kinetic_energy": "O 100%"}, {"frequency_cm-1": 46, "symmetry": "Eg", "relative_intensity": null, "raman_active": true, "kinetic_energy": "O 96%"}, {"frequency_cm-1": 58, "symmetry": "Eu (⊥ c)", "relative_intensity": 12, "raman_active": false, "kinetic_energy": "O 92%"}, {"frequency_cm-1": 99, "symmetry": "A2u (∥ c)", "relative_intensity": 5, "raman_active": false, "kinetic_energy": "Sr 90%"}, {"frequency_cm-1": 109, "symmetry": "Eg", "relative_intensity": null, "raman_active": true, "kinetic_energy": "Sr 95%"}, {"frequency_cm-1": 114, "symmetry": "Eu (⊥ c)", "relative_intensity": 5, "raman_active": false, "kinetic_energy": "Sr 90%"}, {"frequency_cm-1": 119, "symmetry": "A1g", "relative_intensity": null, "raman_active": true, "kinetic_energy": "Sr 91%"}, {"frequency_cm-1": 124, "symmetry": "Eu (⊥ c)", "relative_intensity": 34, "raman_active": false, "kinetic_energy": "Sr 64%, O 22%"}, {"frequency_cm-1": 127, "symmetry": "A2u (∥ c)", "relative_intensity": 17, "raman_active": false, "kinetic_energy": "Sr 67%, O 21%"}, {"frequency_cm-1": 222, "symmetry": "Eu (⊥ c)", "relative_intensity": 1, "raman_active": false, "kinetic_energy": "O 99%"}, {"frequency_cm-1": 224, "symmetry": "A1u", "relative_intensity": null, "raman_active": false, "kinetic_energy": "O 100%"}, {"frequency_cm-1": 245, "symmetry": "Eu (⊥ c)", "relative_intensity": 93, "raman_active": false, "kinetic_energy": "O 55%, Sn 43%"}, {"frequency_cm-1": 251, "symmetry": "A2u (∥ c)", "relative_intensity": 38, "raman_active": false, "kinetic_energy": "O 51%, Sn 45%"}, {"frequency_cm-1": 266, "symmetry": "Eg", "relative_intensity": null, "raman_active": true, "kinetic_energy": "Sn 90%"}, {"frequency_cm-1": 271, "symmetry": "A1g", "relative_intensity": null, "raman_active": true, "kinetic_energy": "Sn 85%"}, {"frequency_cm-1": 320, "symmetry": "A2u (∥ c)", "relative_intensity": 16, "raman_active": false, "kinetic_energy": "O 57%, Mn 43%"}, {"frequency_cm-1": 327, "symmetry": "Eu (⊥ c)", "relative_intensity": 14, "raman_active": false, "kinetic_energy": "O 83%, Mn 16%"}, {"frequency_cm-1": 363, "symmetry": "Eg", "relative_intensity": null, "raman_active": true, "kinetic_energy": "O 97%"}, {"frequency_cm-1": 381, "symmetry": "Eu (⊥ c)", "relative_intensity": 17, "raman_active": false, "kinetic_energy": "Mn 64%, O 28%"}, {"frequency_cm-1": 396, "symmetry": "A1g", "relative_intensity": null, "raman_active": true, "kinetic_energy": "O 94%"}, {"frequency_cm-1": 418, "symmetry": "A2u (∥ c)", "relative_intensity": 0, "raman_active": false, "kinetic_energy": "O 58%, Mn 36%"}, {"frequency_cm-1": 534, "symmetry": "Eu (⊥ c)", "relative_intensity": 62, "raman_active": false, "kinetic_energy": "O 99%", "motion": "stretches Sn–O and Mn–O"}, {"frequency_cm-1": 604, "symmetry": "Eg", "relative_intensity": null, "raman_active": true, "kinetic_energy": "O 98%", "motion": "stretches Sn–O and Mn–O"}, {"frequency_cm-1": 653, "symmetry": "A2u (∥ c)", "relative_intensity": 78, "raman_active": false, "kinetic_energy": "O 93%", "motion": "stretches Sn–O and Mn–O"}, {"frequency_cm-1": 692, "symmetry": "Eu (⊥ c)", "relative_intensity": 100, "raman_active": false, "kinetic_energy": "O 95%", "motion": "stretches Sn–O"}, {"frequency_cm-1": 791, "symmetry": "A1g", "relative_intensity": null, "raman_active": true, "kinetic_energy": "O 98%", "motion": "stretches Sn–O and Mn–O"}, {"frequency_cm-1": 841, "symmetry": "A2u (∥ c)", "relative_intensity": 2, "raman_active": false, "kinetic_energy": "O 97%", "motion": "stretches Sn–O"}]}}, "structure": {"cell": {"a": 5.617, "c": 6.883}, "sites": [["Sr", "1a", 0, 0, 0], ["Sr", "2d", "1/3", "2/3", 0.3381], ["Mn", "1b", 0, 0, 0.5], ["Sn", "2d", "1/3", "2/3", 0.8263], ["O", "3e", 0.5, 0, 0], ["O", "6i", 0.1606, 0.8394, 0.6588]], "relaxed_in": "r²SCAN+U (U = 1.7 eV on Mn)", "starting_structure": "a calculated one from the Alexandria database"}, "ground_state": {"method": "r²SCAN+U", "program": "dft", "energy_above_hull_meV_per_atom": 42, "magnetic_order": "antiferromagnetic"}, "notes_on_the_results": {"notes": ["The second strongest line, at 245 cm⁻¹, is 93% as strong as the strongest, so a small error could make them change places. No line or strength counts as a value, since the structure is unstable.", "The Born charges, as means over directions and each element's atoms, are 2.54 for Sr, 4.64 for Mn, 4.89 for Sn and −2.45 for O. A line's dipole needn't follow from the mean Born charges, since their principal values run from −4.36 to −1.55 for O.", "An imaginary frequency means that in r²SCAN+U the crystal would distort along that vibration. Moving the atoms along the vibration at 57i cm⁻¹ would lower the space group to P-3."]}, "run_times": {"this_property": ["r²SCAN+U finite-difference Γ-point phonons with their ground state (30 atoms, 48 k-points, spin-polarised): 33 min on 16 vCPUs (Intel Xeon).", "r²SCAN+U single point with Berry-phase polarisation, 28 runs (30 atoms, 75 k-points, spin-polarised): 19 s to 1.9 min each on 16 vCPUs, summing to 28 min.", "HSE06 single point (30 atoms, 18 k-points, spin-polarised): 36 s on 16 vCPUs (AMD EPYC).", "HSE06 DFPT permittivity and Born charges with their ground state (30 atoms, 18 k-points, further k-points of its own for the field's response, spin-polarised): 18 min on 32 vCPUs (Intel Xeon).", "Together these used 26 vCPU-hours."]}}